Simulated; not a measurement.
{"formula": "CuCd(AsO4)(OH)", "space_group": "Pnma", "property": "electronic permittivity and Born charges", "method": {"name": "HSE06 perturbation theory, with the ions held, on the structure from r²SCAN, in its magnetic order and averaged over that order's domains", "program": "dft", "known_error": "In our tests of HSE06 on 15 magnetic insulators, beside four in which it gave no value or didn't finish, the electronic permittivity was typically 6% from the measured one, and no crystal's mean error was much over 10%, except in two compounds of Eu, whose values were 20 and 51% too high, but no tested crystal was molecular or hydrogen-bonded."}, "notes": ["The indices and the reflectance, at normal incidence, hold well below the gap and above the vibrations, and the polarisability is by Clausius and Mossotti's relation. A single permittivity is a mean over directions, and the single index and the reflectance follow from the mean electronic permittivity. The principal indices are listed lowest first, and the birefringence is their spread.", "Tensors have x along a and y in the plane of a and b, and a Born tensor is that of the atom at its site's listed position, with a row for each direction of the field. An element's sites are numbered in the structure's order.", "The structure's stability wasn't tested in HSE06.", "The remaining notes are on the crystal's structure and ground state.", "r²SCAN can choose the wrong magnetic order, or give one to a crystal that really has none."], "caution": "Some of these results are doubtful; see the notes after them.", "values": {"electronic_permittivity": 3.53, "refractive_index": 1.88, "principal_refractive_indices": [1.872, 1.876, 1.892], "birefringence": 0.02, "reflectance_below_the_gap": 0.093, "electronic_polarisability_Å3_per_formula_unit": 10.8, "electronic_permittivity_tensor": [[3.5, 0, 0], [0, 3.58, 0], [0, 0, 3.52]], "born_charges_e": [{"site": "Cu", "mean": 2.13, "tensor": [[2.05, -0.24, 0.05], [0.09, 2.37, -0.14], [0.07, -0.07, 1.99]]}, {"site": "Cd", "mean": 2.58, "tensor": [[2.52, 0, 0.11], [0, 2.49, 0], [-0.39, 0, 2.74]]}, {"site": "H", "mean": 0.73, "tensor": [[1.5, 0, -0.46], [0, 0.26, 0], [-0.42, 0, 0.44]]}, {"site": "As", "mean": 3.51, "tensor": [[3.24, 0, -0.22], [0, 3.63, 0], [-0.12, 0, 3.65]]}, {"site": "O1", "mean": -1.58, "tensor": [[-1.8, 0, 0.04], [0, -1.54, 0], [0.11, 0, -1.38]]}, {"site": "O2", "mean": -1.88, "tensor": [[-2.36, 0, 0.57], [0, -1.49, 0], [0.5, 0, -1.78]]}, {"site": "O3", "mean": -1.79, "tensor": [[-2.07, 0, 0.6], [0, -1.26, 0], [0.36, 0, -2.05]]}, {"site": "O4", "mean": -1.86, "tensor": [[-1.54, -0.02, 0.03], [-0.04, -2.22, 0.5], [0.05, 0.52, -1.8]]}]}, "structure": {"cell": {"a": 7.394, "b": 5.876, "c": 9.113}, "sites": [["Cu", "4a", 0, 0, 0], ["Cd", "4c", 0.1237, 0.25, 0.3162], ["H", "4c", 0.2608, 0.25, 0.0275], ["As", "4c", 0.1307, 0.25, 0.659], ["O", "4c", 0.1372, 0.25, 0.0695], ["O", "4c", 0.3193, 0.25, 0.5462], ["O", "4c", 0.4655, 0.25, 0.9681], ["O", "8d", 0.1247, 0.0105, 0.762]], "relaxed_in": "r²SCAN", "starting_structure": "a measured one from the Crystallography Open Database"}, "ground_state": {"method": "r²SCAN", "program": "dft", "energy_above_hull_meV_per_atom": 0, "magnetic_order": "antiferromagnetic"}, "notes_on_the_results": {"notes": ["Where the gap without exact exchange is narrow or closed, as it is here, HSE06's electronic permittivity can be far off.", "The remaining notes are on the crystal's structure and ground state.", "Without a U, the gap in r²SCAN of a compound with moments on an open d shell can be several times too narrow."]}, "run_times": {"this_property": ["HSE06 single point (72 atoms, 12 k-points, spin-polarised): 5.2 min on 16 vCPUs (Intel Xeon).", "HSE06 DFPT permittivity and Born charges with their ground state (72 atoms, 12 k-points, further k-points of its own for the field's response, spin-polarised): 60 min on 32 vCPUs (Intel Xeon).", "Together these used 33 vCPU-hours."]}}